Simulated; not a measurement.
{"material": "amorphous SiO₂/largely crystalline HfO₂ with an oxide layer of 75% Ba and 25% Nb", "family": "dipole layers between amorphous silica and largely crystalline hafnia", "design": {"dopant": "Nb", "codopant": "Ba", "share": 75}, "added_cations_1e14_per_cm2": {"Ba": 5.44, "Nb": 1.81}, "method": "Learned potentials made this structure. NEP89 quenched the two films, and PET-MAD relaxed them, and then, with every mass set to 25 u, melted the middle of the stack at 5000 K, held it at 3200 K for 4.5 ps, cooled it to 1400 K in 9 ps and then to 100 K, and relaxed it. r²SCAN at 500 eV (PAW, Γ point, dipole correction) then relaxed it for up to 12 steps, towards 0.12 eV/Å. Atoms tagged 0 stayed where the potentials put them, and those tagged 2 moved as one body. The undoped stacks' and crystalline oxides' values were calculated beforehand in the DFT code, with the same PAW files. A threshold shift is the vacuum step of a blank, which is the same stack with a layer of HfO₂, less this stack's.", "check_against_measurements": "This method missed its check: for six elements, differences between mean shifts were 0.32 V off, where 0.25 was allowed and predicting no change gives 0.44. That supports a large change's direction, and not its size. The other quantities are unchecked. No measured shift was compared for Ba. No measured shift was compared for Nb.", "limits": "There is no silicon channel, gate metal or fixed charge, and the layer was put at the interface by hand. The potentials have no explicit long-range electrostatics. PET-MAD's energies favour large dipoles more than r²SCAN's do, so it probably exaggerates differences between layers. The slab's free faces can set its gap. The melt's height is fixed by an assumed volume for each oxide, which the added thickness mostly repeats.", "note": "This is one small glass. Its step scatters from glass to glass by 0.6 to 1.2 V, depending on the layer, so only the mean of many is a prediction. A state's shares are as the DFT code divides it among the atoms, and another division would give other shares.", "zero_of_the_shifts": "The blank only adds HfO₂ to HfO₂, which should shift nothing, yet its vacuum step lies 0.26 ± 0.05 V from that of the stack with no layer, for an unknown cause. So the zero of these shifts is unsure by about that much, and those from the blank were mostly more negative than the measured ones.", "threshold_shift_of_all_cells_V": {"mean": -1.18, "standard_error": 0.075, "cells": 127, "mean_from_the_stack_with_no_layer": -0.92}, "r2SCAN": {"vacuum_step_hafnia_less_silica_eV": 2.215, "slab_gap_eV": 1.676, "highest_filled_state_shares": {"O": 0.95, "Si": 0.0, "Hf": 0.05, "Ba": 0.0, "Nb": 0.0}, "lowest_empty_state_shares": {"O": 0.67, "Si": 0.31, "Hf": 0.0, "Ba": 0.02, "Nb": 0.0}, "threshold_shift_V": -3.917, "largest_force_left_eV_per_angstrom": 0.119, "dopants": {"Ba": {"effective_coordination_number": 4.67, "oxygen_bond_angstrom": 2.648, "share_of_its_oxygens_on_Si": 0.57, "share_of_its_oxygens_on_Hf": 0.43}, "Nb": {"effective_coordination_number": 3.83, "oxygen_bond_angstrom": 1.853, "share_of_its_oxygens_on_Si": 0.25, "share_of_its_oxygens_on_Hf": 0.38}}, "Si_O_Si_bridges": 42, "oxygens_on_one_Si": 12, "O_O_bonds": 0}, "structure_from_the_learned_potentials": {"cell_angstrom": [10.5, 10.5, 30.0], "elements": "O O O O O Si Si Si Si O Si Si O O O O O O O O Si Si O O Si Si O O O O Si O O Si Si O O Si O O Si Si Si Si O Si O O O O O O Si Si O O O Si O O O O O Si O O O O O Si O O Hf O Hf Hf Hf Hf O O O O O O O O O O O Hf O O O O O O O O O O O O O O Hf Hf Hf O O O O O Hf Hf Hf O O O O O Hf Hf Hf Hf Hf Hf O Hf O Hf Hf O O O O O Hf Hf O O Hf O O O O O O Ba O O O O O Ba O Ba O O Nb Ba Nb Ba Ba", "tags": "0110100111100100111001010110001111000011111110111000011100000000001110012211112111212112212221211212122112122121212112121221222211221111212221121111111111111111111", "positions_angstrom": [[1.5, 6.109, 8.781], [7.37, 3.466, 14.388], [1.731, 0.89, 9.806], [9.453, 1.032, 5.454], [5.342, 7.686, 11.728], [4.208, 8.184, 6.459], [9.647, 2.476, 6.249], [6.402, 7.544, 10.529], [0.6, 10.352, 10.279], [3.766, 9.399, 10.796], [6.905, 4.737, 9.607], [3.072, 6.487, 8.648], [7.533, 4.379, 8.15], [7.858, 7.522, 11.193], [8.498, 3.562, 5.835], [2.8, 2.696, 7.773], [4.338, 2.258, 14.847], [9.544, 5.849, 12.719], [2.524, 6.844, 17.979], [9.347, 2.106, 7.812], [7.524, 4.675, 6.564], [8.897, 6.223, 11.352], [7.769, 8.031, 7.893], [3.468, 2.578, 10.099], [6.704, 9.218, 7.922], [0.353, 7.286, 9.093], [0.221, 2.524, 12.334], [3.265, 4.152, 5.689], [8.193, 6.123, 6.179], [9.105, 8.671, 5.653], [3.445, 2.648, 13.539], [0.604, 10.4, 11.921], [9.516, 0.406, 9.902], [4.826, 2.57, 10.882], [9.963, 10.041, 5.965], [0.976, 9.902, 5.446], [5.645, 8.907, 6.738], [2.952, 1.328, 8.638], [5.568, 1.008, 11.077], [0.318, 0.007, 16.881], [3.573, 7.898, 17.357], [3.686, 7.849, 11.421], [10.398, 1.283, 15.95], [0.948, 1.216, 12.903], [10.026, 6.512, 10.228], [2.338, 2.895, 6.216], [3.216, 8.324, 15.851], [3.51, 6.765, 10.186], [6.207, 6.245, 9.577], [3.351, 7.867, 7.812], [0.69, 3.065, 6.084], [9.98, 10.101, 7.587], [4.397, 5.188, 6.327], [4.883, 10.353, 10.156], [6.057, 9.058, 9.555], [4.639, 3.046, 12.421], [5.934, 4.643, 6.124], [2.359, 10.478, 6.061], [3.961, 5.355, 7.895], [3.424, 9.337, 5.639], [2.252, 0.192, 7.693], [2.692, 1.472, 5.466], [4.458, 0.77, 8.901], [8.807, 7.499, 6.786], [10.143, 7.243, 7.649], [4.354, 6.725, 5.712], [0.731, 8.764, 9.704], [8.072, 4.901, 10.737], [6.018, 3.518, 10.208], [9.003, 0.622, 8.369], [7.481, 0.161, 7.939], [2.762, 7.517, 12.619], [3.994, 5.001, 24.125], [5.144, 3.25, 24.55], [8.123, 8.578, 20.361], [5.608, 3.182, 19.191], [0.532, 6.525, 18.747], [0.231, 10.416, 19.069], [10.394, 3.26, 24.554], [4.094, 10.195, 20.645], [6.814, 10.301, 20.881], [1.616, 3.234, 20.966], [2.702, 3.258, 24.501], [9.326, 6.948, 20.028], [5.465, 5.001, 22.736], [8.829, 9.371, 18.366], [0.089, 6.422, 16.82], [5.464, 8.503, 22.734], [10.391, 10.259, 24.549], [5.504, 10.332, 19.148], [7.949, 10.257, 24.5], [7.991, 8.507, 22.542], [5.465, 1.504, 22.731], [0.346, 2.773, 16.352], [2.699, 10.254, 24.497], [1.574, 1.528, 18.988], [9.686, 4.78, 18.845], [2.743, 1.51, 22.542], [4.123, 3.238, 20.694], [2.742, 8.508, 22.537], [5.102, 5.163, 15.095], [5.141, 10.253, 24.547], [5.139, 6.751, 24.549], [7.002, 5.023, 18.89], [5.66, 6.56, 19.177], [1.33, 10.26, 23.024], [3.017, 1.474, 20.428], [7.992, 5.006, 22.544], [10.39, 6.756, 24.55], [6.485, 8.452, 19.15], [7.947, 6.76, 24.5], [8.146, 8.745, 15.528], [6.583, 3.254, 23.024], [8.211, 1.505, 20.454], [1.333, 3.26, 23.026], [3.751, 9.066, 18.503], [6.929, 6.684, 20.921], [7.994, 1.509, 22.543], [9.524, 1.647, 18.864], [7.951, 3.257, 24.501], [3.034, 5.009, 20.399], [3.992, 8.502, 24.122], [9.242, 8.506, 24.128], [8.326, 5.069, 20.415], [6.579, 6.753, 23.025], [9.245, 5.006, 24.128], [2.698, 6.758, 24.493], [3.997, 1.503, 24.125], [1.619, 6.677, 20.82], [0.312, 3.152, 19.418], [6.58, 10.255, 23.024], [0.214, 8.508, 22.738], [6.083, 3.3, 17.061], [6.848, 3.281, 20.851], [1.007, 8.554, 19.057], [4.124, 6.867, 20.446], [9.246, 1.509, 24.129], [2.717, 8.524, 20.336], [0.215, 1.512, 22.738], [2.743, 5.003, 22.54], [1.328, 6.757, 23.021], [4.353, 1.557, 18.831], [6.851, 1.455, 18.979], [0.213, 5.007, 22.736], [2.542, 3.912, 13.851], [4.42, 4.861, 18.827], [1.576, 10.273, 20.853], [5.549, 7.763, 14.88], [5.046, 7.148, 17.295], [0.377, 0.805, 14.393], [1.658, 4.692, 18.908], [9.375, 3.262, 20.844], [8.73, 1.155, 15.918], [8.273, 2.562, 12.301], [6.207, 10.157, 17.033], [8.85, 4.524, 16.485], [2.58, 1.374, 13.0], [9.374, 10.243, 20.641], [8.014, 10.044, 16.786], [1.498, 4.923, 11.893], [5.766, 3.494, 15.294], [0.707, 8.377, 15.236], [2.595, 4.528, 16.503]]}, "structure_after_r2SCAN": {"cell_angstrom": [10.5, 10.5, 30.0], "elements": "O O O O O Si Si Si Si O Si Si O O O O O O O O Si Si O O Si Si O O O O Si O O Si Si O O Si O O Si Si Si Si O Si O O O O O O Si Si O O O Si O O O O O Si O O O O O Si O O Hf O Hf Hf Hf Hf O O O O O O O O O O O Hf O O O O O O O O O O O O O O Hf Hf Hf O O O O O Hf Hf Hf O O O O O Hf Hf Hf Hf Hf Hf O Hf O Hf Hf O O O O O Hf Hf O O Hf O O O O O O Ba O O O O O Ba O Ba O O Nb Ba Nb Ba Ba", "tags": "0110100111100100111001010110001111000011111110111000011100000000001110012211112111212112212221211212122112122121212112121221222211221111212221121111111111111111111", "positions_angstrom": [[1.5, 6.109, 8.781], [7.812, 2.82, 14.126], [1.703, 0.89, 9.758], [9.453, 1.032, 5.454], [5.298, 7.68, 11.731], [4.208, 8.184, 6.459], [9.647, 2.476, 6.249], [6.358, 7.509, 10.549], [0.626, 10.333, 10.288], [3.75, 9.398, 10.776], [6.899, 4.733, 9.602], [3.072, 6.487, 8.648], [7.533, 4.379, 8.15], [7.817, 7.487, 11.196], [8.498, 3.562, 5.835], [2.8, 2.696, 7.773], [4.602, 2.081, 14.622], [9.524, 5.834, 12.711], [2.916, 6.505, 17.265], [9.347, 2.106, 7.812], [7.524, 4.675, 6.564], [8.878, 6.2, 11.351], [7.769, 8.031, 7.893], [3.484, 2.536, 10.048], [6.704, 9.218, 7.922], [0.347, 7.273, 9.106], [0.39, 2.503, 12.311], [3.265, 4.152, 5.689], [8.193, 6.123, 6.179], [9.105, 8.671, 5.653], [3.646, 2.592, 13.424], [0.674, 10.405, 11.907], [9.521, 0.389, 9.895], [4.867, 2.554, 10.797], [9.963, 10.041, 5.965], [0.976, 9.902, 5.446], [5.645, 8.907, 6.738], [2.952, 1.328, 8.638], [5.612, 0.988, 11.024], [0.805, -0.298, 16.748], [4.186, 7.485, 17.038], [3.65, 7.85, 11.417], [10.937, 1.105, 16.008], [1.174, 1.214, 12.863], [9.984, 6.509, 10.205], [2.338, 2.895, 6.216], [4.088, 8.176, 15.591], [3.549, 6.782, 10.152], [6.184, 6.228, 9.566], [3.351, 7.867, 7.812], [0.69, 3.065, 6.084], [9.98, 10.101, 7.587], [4.397, 5.188, 6.327], [4.873, 10.343, 10.152], [6.045, 9.038, 9.535], [4.765, 3.122, 12.29], [5.934, 4.643, 6.124], [2.359, 10.478, 6.061], [3.961, 5.355, 7.895], [3.424, 9.337, 5.639], [2.252, 0.192, 7.693], [2.692, 1.472, 5.466], [4.458, 0.77, 8.901], [8.807, 7.499, 6.786], [10.143, 7.243, 7.649], [4.354, 6.725, 5.712], [0.735, 8.757, 9.689], [8.061, 4.88, 10.722], [6.035, 3.456, 10.044], [9.003, 0.622, 8.369], [7.481, 0.161, 7.939], [2.613, 7.502, 12.507], [4.572, 4.539, 23.921], [5.722, 2.788, 24.346], [8.684, 8.116, 20.178], [6.166, 2.712, 18.996], [1.025, 6.11, 18.519], [0.818, 9.946, 18.982], [10.972, 2.798, 24.35], [4.673, 9.729, 20.435], [7.38, 9.848, 20.647], [2.194, 2.806, 20.711], [3.28, 2.796, 24.297], [9.892, 6.502, 19.844], [6.042, 4.539, 22.532], [9.427, 8.941, 18.229], [0.31, 6.138, 16.694], [6.041, 8.041, 22.53], [10.968, 9.797, 24.345], [6.08, 9.85, 18.946], [8.526, 9.795, 24.295], [8.568, 8.045, 22.338], [6.043, 1.042, 22.527], [0.965, 2.504, 16.617], [3.277, 9.793, 24.292], [2.168, 1.046, 18.81], [10.241, 4.348, 18.651], [3.321, 1.048, 22.338], [4.719, 2.763, 20.496], [3.319, 8.046, 22.333], [5.868, 4.861, 14.736], [5.719, 9.792, 24.342], [5.717, 6.29, 24.345], [7.561, 4.546, 18.662], [6.215, 6.099, 18.989], [1.907, 9.798, 22.82], [3.601, 1.016, 20.239], [8.57, 4.544, 22.34], [10.968, 6.294, 24.346], [7.063, 7.971, 18.925], [8.525, 6.298, 24.296], [8.965, 8.737, 15.35], [7.161, 2.792, 22.82], [8.787, 1.054, 20.261], [1.91, 2.798, 22.822], [4.348, 8.51, 18.314], [7.487, 6.208, 20.702], [8.572, 1.047, 22.339], [10.104, 1.142, 18.697], [8.529, 2.795, 24.297], [3.571, 4.538, 20.238], [4.57, 8.041, 23.918], [9.82, 8.044, 23.923], [8.891, 4.591, 20.217], [7.156, 6.291, 22.821], [9.823, 4.544, 23.924], [3.276, 6.296, 24.288], [4.575, 1.041, 23.921], [2.192, 6.238, 20.602], [0.898, 2.704, 19.118], [7.158, 9.793, 22.82], [0.791, 8.046, 22.533], [6.449, 2.928, 16.795], [7.434, 2.816, 20.628], [1.632, 8.103, 18.816], [4.665, 6.411, 20.211], [9.824, 1.047, 23.924], [3.305, 8.07, 20.167], [0.793, 1.05, 22.534], [3.321, 4.541, 22.336], [1.906, 6.295, 22.817], [4.938, 1.078, 18.627], [7.457, 0.994, 18.716], [0.791, 4.546, 22.531], [2.723, 3.807, 13.854], [4.957, 4.4, 18.664], [2.154, 9.809, 20.666], [6.495, 7.635, 14.943], [5.583, 6.597, 17.073], [0.876, 0.848, 14.405], [2.223, 4.349, 18.696], [9.965, 2.8, 20.585], [9.284, 1.097, 15.98], [8.482, 2.302, 11.941], [6.863, 9.666, 16.832], [9.252, 4.118, 16.401], [2.804, 1.371, 12.736], [9.95, 9.776, 20.509], [8.697, 9.861, 16.735], [1.486, 4.974, 12.116], [6.228, 3.128, 15.012], [1.385, 8.062, 15.379], [3.368, 4.068, 16.504]]}, "run_times": ["melt and quench of 2 cells with the learned potential PET-MAD, 64 runs (163 atoms): 2,901 to 10,385 s each on 4 vCPUs (AMD EPYC, Intel Xeon).", "r²SCAN relaxation, 127 runs (163 atoms): 127 to 1,508 s each on 16 vCPUs (AMD EPYC, Intel Xeon).", "HSE06 single point, 4 runs (163 atoms): 476 to 915 s each on 16 vCPUs (AMD EPYC, Intel Xeon)."]}